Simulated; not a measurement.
{"formula": "Ba4LaPd3O12", "space_group": "C2/m", "property": "magnetic moments under pressure", "method": {"name": "r²SCAN, from cells of slightly less and more volume with the shape and atoms relaxed, at 0 K", "program": "dft", "known_error": "In our tests of r²SCAN on three strongly magnetic metals, the net moment's fall with pressure was within 12% of the measured one in two of them, but three times too small in YFe₂, and in 29 crystals whose d ln m/d ln V was 1 or more, another meta-GGA found no magnetic order in half, and typically differed by a factor of two in the rest."}, "notes": ["The remaining notes are on the crystal's structure and ground state.", "Without a U, r²SCAN can turn an insulating oxide or halide with moments into a metal.", "r²SCAN can give a metal moments that are too large, or that the real one lacks, and can choose the wrong order."], "caution": "The crystal's structure or ground state is in some doubt; see the notes after the results.", "structure": {"cell": {"a": 10.256, "b": 5.893, "c": 11.047, "beta": 112.76}, "sites": [["Ba", "4i", 0.1311, 0, 0.3839], ["Ba", "4i", 0.2689, 0, 0.8486], ["La", "2a", 0, 0, 0], ["Pd", "2d", 0, 0.5, 0.5], ["Pd", "4i", 0.4352, 0, 0.2417], ["O", "4i", 0.2467, 0, 0.1013], ["O", "4i", 0.3756, 0, 0.6016], ["O", "8j", 0.0026, 0.2624, 0.8456], ["O", "8j", 0.1121, 0.2756, 0.6389]], "relaxed_in": "r²SCAN", "starting_structure": "a guess, made by putting other elements into another crystal's structure, and relaxing or resizing it with learned potentials"}, "values": {"log_moment_slope_with_log_volume": 0.15, "hydrostatic_bulk_modulus_GPa": 100}, "ground_state": {"method": "r²SCAN", "program": "dft", "energy_above_hull_meV_per_atom": 21, "magnetic_order": "ferromagnetic", "kind_of_order_is_decided_in_this_method": false}, "notes_on_the_results": {"notes": ["With 2% less and more volume (steps of 0.02 in ln V), and the shape and atoms relaxed, in the same magnetic order, the pressure changes by +2.10 and −1.91 GPa, which is a bulk modulus of 100 GPa. Each 1% of volume changes a by 0.45%, b by 0.39% and c by 0.28%, and the angles too.", "The integral of the spin density's size, which is 0.05 μB per atom, changes by −0.30% when squeezed and by +0.30% when stretched, so d ln m/d ln V is 0.15. The net moment doesn't change.", "The remaining notes are on the crystal's structure and ground state.", "The magnetic order is undecided, since a rougher run with opposed spins, which are slight within the atomic spheres, ended near or below parallel spins and wasn't followed up.", "The ground state's Fermi level lies about 0.1 eV below a gap of about 2.0 eV, with 1 hole between them for every 20 atoms. A functional without exact exchange, or a high symmetry, can spread out a carrier that the real crystal traps."]}, "run_times": {"this_property": ["r²SCAN relaxation in a fixed cell, 7 runs (20 atoms, 288 k-points, spin-polarised): from 46 s (2 steps) to 98 s (5 steps) on 16 vCPUs (AMD EPYC), summing to 8.5 min."]}}